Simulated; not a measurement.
{"formula": "TlAuS", "space_group": "Pmma", "property": "spin–orbit splittings at the band edges", "method": {"name": "r²SCAN with spin–orbit coupling", "program": "dft", "known_error": "In our tests on 11 semiconductors with no atom heavier than tellurium, r²SCAN's split-off energies were typically 5% under the measured ones (in Carrier and Wei, arXiv:cond-mat/0403409), while its gaps are usually too narrow, and its spin splittings have had only one test against measurement (Sakano et al., arXiv:1205.3005)."}, "notes": ["The bands, and so the gap, were made self-consistent with spin–orbit coupling, with no atom moved.", "The remaining notes are on the crystal's structure and ground state.", "Without spin–orbit coupling, a narrow gap in r²SCAN+rVV10 of a compound of Sb, Te, Hg or Tl can be too wide as well as too narrow."], "structure": {"cell": {"a": 6.456, "b": 4.441, "c": 5.404}, "sites": [["Tl", "2e", 0.25, 0, 0.3019], ["Au", "2b", 0, 0.5, 0], ["S", "2f", 0.25, 0.5, 0.6918]], "relaxed_in": "r²SCAN+rVV10", "starting_structure": "a calculated one, made by putting other elements into a structure from the Materials Project or the Crystallography Open Database and relaxing it with the learned potential PET-OMat"}, "values": {"r²SCAN_gap_without_the_coupling_eV": 0.13, "r²SCAN_gap_with_the_coupling_eV": 0.0}, "ground_state": {"method": "r²SCAN+rVV10", "program": "dft", "energy_above_hull_meV_per_atom": 22, "magnetic_order": "none"}, "notes_on_the_results": {"notes": ["With the coupling any gap is under 0.05 eV in this functional, so there are no band edges to tell of."]}, "run_times": {"this_property": ["r²SCAN single point, 2 runs (6 atoms): 4 s (72 k-points) and 13 s (240 k-points) on 4 vCPUs (Intel Xeon).", "r²SCAN single point with band energies, 2 runs (6 atoms, 144 k-points): 7 s (bands at 23 k-points) and 17 s (bands at 171 k-points) on 4 vCPUs (Intel Xeon).", "r²SCAN+SOC single point with band energies (6 atoms, 96 k-points, with a search for the band edges over many further k-points): 8 s on 16 vCPUs (Intel Xeon).", "Together these used 4.9 vCPU-minutes."]}}